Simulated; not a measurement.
{"formula": "PbTiO3", "space_group": "C2/c", "property": "relaxed structure and formation energy", "method": {"name": "r²SCAN", "program": "dft", "known_error": "On oxides and halides in our tests, it missed measured formation enthalpies by 0.07 eV per atom and volumes by 1% on average. Its competing phases and elements may have used any of our builds. Put on one zero, their energies agreed within 0.13 meV per atom in nine of ten, but about one magnetic run in fifty ended in another state."}, "notes": ["The values with spin–orbit coupling rest on a further run, with no atom moved. All the others leave it out. In our tests on four compounds of Pb, formation energies lay 0.12 eV per atom below measured enthalpies on average without the coupling, and 0.03 below with it.", "The hull is built from a list of measured and predicted phases of these elements, in the same method. Most of those were relaxed by a learned potential and then loosely by DFT, which in a few left the potential's cell as it was.", "In our tests the cohesive energies of 22 transition metals missed by 0.4 eV per atom on average, and a compound carries its elements' errors in proportion.", "Without spin–orbit coupling, which lowers free atoms of Tl, Pb, Bi and Po, the cohesive energy is too high.", "A label such as Ti1 counts that element's sites, in the structure's order.", "The formation energy is relative to fcc Pb, ω-Ti (lower in r²SCAN than its usual form) and O₂ molecules.", "In a wide-gap oxide of Ti, V, Nb, Ta, Mo or W, the gap in r²SCAN is typically 0 to 15% below the measured edge of absorption, by our tests."], "caution": "Some of these results are doubtful; see the notes after them.", "values": {"formation_energy_eV_per_atom": -2.5, "energy_above_hull_meV_per_atom": 44, "cohesive_energy_eV_per_atom": 5.71, "band_gap_eV": 3.01, "gap_is_direct": false, "least_direct_gap_eV": 3.11, "density_g_per_cm3": 6.34, "volume_Å3_per_atom": 15.87, "magnetic_order": "none", "formation_energy_with_spin_orbit_eV_per_atom": -2.443, "band_gap_with_spin_orbit_eV": 2.92, "least_direct_gap_with_spin_orbit_eV": 3.01, "dimensions_of_bonding": 3, "is_polar": false, "nearest_neighbours_Å": {"Ti–O": 1.84, "Pb–O": 2.29}, "neighbours": {"Pb": "5 O at 2.29 to 2.73 Å [1 more O at 3.24 Å]", "Ti1": "6 O (2 at 1.89, 2 at 1.97 and 2 at 2.05 Å) [TiO₆ octahedron, angles 80 to 100°]", "Ti2": "6 O (2 at 1.84, 2 at 1.99 and 2 at 2.10 Å) [TiO₆ octahedron, uneven bonds, angles 78 to 112°]", "O1": "3 Ti (1 at 1.97, 1 at 2.05 and 1 at 2.10 Å) and 1 Pb at 2.52 Å", "O2": "2 Ti at 1.89 and 1.99 Å (101° apart) and 2 Pb at 2.42 and 2.73 Å", "O3": "1 Ti at 1.84 Å and 2 Pb at 2.29 and 2.36 Å"}, "shortest_distances_of_other_pairs_Å": {"Ti–Ti": 3.0, "Pb–Ti": 3.16, "Pb–Pb": 3.62}, "lowest_mixture_of_other_formulas": [{"formula": "PbTi3O7", "space_group": "P2_1/m", "share_of_atoms": 0.733, "formation_energy_eV_per_atom": -2.979, "structure_is_from": "the Materials Project"}, {"formula": "PbO", "space_group": "P4/nmm", "share_of_atoms": 0.267, "formation_energy_eV_per_atom": -1.248, "structure_is_from": "the Materials Project"}], "energy_above_that_mixture_meV_per_atom": 17}, "measured": ["Measured on PbTiO3 (P4mm): density 7.9 g/cm³ (single crystal).", "Measured on PbTiO3 (macedonite, tetragonal perovskite, P4mm): density 7.82 g/cm³.", "Measured on PbTiO3 (P4mm): formation enthalpy -1195 kJ/mol (298 K).", "Measured on PbTiO3 (macedonite, P4mm): formation enthalpy -1198.7 kJ/mol (298.15 K).", "Measured on PbTiO3 (distorted CaTiO3 type, P4mm): formation enthalpy -286.5 kcal/mol, or -2.485 eV/atom (298 K).", "Measured on TiPbO3 (P4mm): volume 12.68 Å³/atom (298 K, diffraction).", "Measured on TiPbO3 (P4mm): volume 12.67 Å³/atom (158 K, diffraction).", "Measured on TiPbO3 (P4mm): volume 12.66 Å³/atom (90 K, diffraction)."], "structure": {"cell": {"a": 10.282, "b": 11.968, "c": 5.163, "beta": 88.39}, "sites": [["Pb", "8f", 0.1973, 0.1523, 0.2499], ["Ti", "4e", 0, 0.4304, 0.25], ["Ti", "4e", 0, 0.6977, 0.25], ["O", "8f", 0.0962, 0.4388, 0.9158], ["O", "8f", 0.102, 0.323, 0.4198], ["O", "8f", 0.1381, 0.2159, 0.8516]], "relaxed_in": "r²SCAN", "before_relaxation": {"source": "a calculated one from the Alexandria database", "space_group": "C2/c", "cell": {"a": 10.586, "b": 10.862, "c": 5.157, "beta": 90.8}, "sites": [["Pb", "8f", 0.2029, 0.1192, 0.2782], ["Ti", "4e", 0, 0.423, 0.25], ["Ti", "4e", 0, 0.7325, 0.25], ["O", "8f", 0.096, 0.4321, 0.9259], ["O", "8f", 0.1036, 0.3055, 0.4324], ["O", "8f", 0.1228, 0.1669, 0.8764]]}}, "notes_on_the_results": {"notes": ["DFT reaches this structure both by itself and after a learned potential has taken the relaxation's first steps. No distortion of lower symmetry was looked for, except any that an order of spins or orbitals brings, so the crystal may be unstable against one.", "The crystal's relaxation moved far from the starting structure.", "Through its 5 O, Pb shares a face with 1 Ti, edges with 2 Pb, and corners with 6 Ti. Through its 6 O, Ti1 shares edges with 5 Ti, and corners with 8 Pb. Through its 6 O, Ti2 shares faces with 2 Pb, edges with 3 Ti, and corners with 4 Pb.", "The crystal lies 44 meV per atom above another structure of this formula, a measured one (COD 2107521) in space group P4mm. That structure has a formation energy of −2.544 eV per atom and 13.2 Å³ per atom, and is listed with 5 atoms in its primitive cell. On its own mesh of k-points, that structure's gap is 2.3 eV in r²SCAN.", "No moments survive from a start with parallel spins.", "The band gap is indirect, from the zone-boundary point k = (0, 1, 0) to a point near k = (0.66, 0.04, −0.46). The least direct gap lies at a point near k = (0.64, 0, 0.51). Here k is in the reciprocal axes of the conventional cell."]}, "run_times": {"relaxation_and_ground_state": ["The learned potential PET-MAD, first guess at the structure, which DFT may not use (20 atoms): 13 s on 4 vCPUs (AMD EPYC).", "r²SCAN single point, 3 runs (20 atoms): from 8 s (24 k-points) to 19 s (30 k-points, spin-polarised) on 4 vCPUs (AMD EPYC), summing to 44 s.", "r²SCAN single point (20 atoms, 128 k-points): 10 s on 16 vCPUs (AMD EPYC).", "r²SCAN relaxation, 3 runs (20 atoms): from 6 s (24 k-points, 2 steps) to 17 s (24 k-points, 10 steps) on 16 vCPUs (AMD EPYC), summing to 37 s.", "r²SCAN single point with band energies, 3 runs (20 atoms, 30 k-points): from 11 s (bands at 66 k-points) to 12 s (bands at 51 k-points) on 16 vCPUs (AMD EPYC), summing to 35 s.", "r²SCAN+SOC single point with band energies (20 atoms, 24 k-points, bands at 13 k-points): 18 s on 16 vCPUs (AMD EPYC).", "Together these used 30 vCPU-minutes."]}}